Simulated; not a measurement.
{"formula": "YPt2B2C", "space_group": "I4/mmm", "property": "surface energy and work function", "of": {"face": "(1 0 1)", "termination": "half a plane of Y, with Pt at 0.89 Å beneath it as cut"}, "method": {"name": "r²SCAN on a slab", "program": "dft", "known_error": "In our r²SCAN tests, work functions were 0.2 eV too low on average and up to 0.7 (37 faces of 16 crystals), and five elements' mean surface energies within 21% of measurement; compounds' are untested."}, "notes": ["The surface stress is rough: in our test on one face of a metal, it went from 0.8 to 1.9 N/m with the mesh and the thickness.", "The cut leaves half of one plane on each side, and a face that ends in a whole plane can have very different values.", "The cut breaks 18.5 Y–Pt (3.30 Å), 9.3 Pt–B (2.25 Å), 9.3 Pt–Pt (2.67 Å) and 9.3 Y–C (2.67 Å) bonds per nm², besides 18.5 Y–B (3.05 Å) contacts, for the two new faces together.", "The slab is bare and stoichiometric. A learned potential (PET-OMat) chose its cut and starting positions, from which r²SCAN relaxed it. A reconstruction may have been missed, and no other thickness was tried.", "The values leave out spin–orbit coupling."], "values": {"surface_energy_J_per_m2": 1.71, "work_function_eV": 3.07, "tensile_surface_stress_averaged_over_directions_N_per_m": 1.5, "outer_atoms_move_out_from_slab_middle_A": {"Y": -0.41}}, "structure": {"cell": {"a": 3.777, "c": 10.803}, "sites": [["Y", "2a", 0, 0, 0], ["Pt", "4d", 0, 0.5, 0.25], ["B", "4e", 0, 0, 0.3636], ["C", "2b", 0, 0, 0.5]], "relaxed_in": "r²SCAN", "starting_structure": "a calculated one from the Materials Cloud three-dimensional crystals database, as copied in the data set Massive Atomic Diversity", "slab": {"atoms": 48, "thickness_A": 14.3, "surface_cell": {"a": 6.03, "b": 7.55, "gamma": 71.7}}}, "ground_state": {"method": "r²SCAN", "program": "dft", "energy_above_hull_meV_per_atom": 62, "magnetic_order": "none"}, "notes_on_the_results": {"notes": ["Another cut of this face gives 1.92 J/m², as the mean of its two sides."]}, "run_times": {"this_property": ["The learned potential PET-OMat, first guess at the structure, which DFT may not use (6 atoms): 13 s on 4 vCPUs (AMD EPYC).", "The learned potential PET-OMat, screening and relaxations of candidate slabs, 3 runs (at most 112 atoms): from 43 s (1 face) to 4.4 min (13 faces) on 16 vCPUs, summing to 5.9 min.", "r²SCAN relaxation in a fixed cell, 4 runs (cell with vacuum): from 24 s (30 atoms, 42 k-points, 5 steps) to 70 s (48 atoms, 30 k-points, 7 steps) on 16 vCPUs (AMD EPYC), summing to 3.3 min.", "r²SCAN single point, 6 runs: from 18 s (12 atoms, 1,452 k-points) to 74 s (24 atoms, 135 k-points, cell with vacuum) on 16 vCPUs (AMD EPYC), summing to 4.3 min.", "r²SCAN single point, 2 runs (6 atoms): 66 s (2,565 k-points) and 75 s (2,772 k-points) on 4 vCPUs (AMD EPYC).", "Together these used 3.8 vCPU-hours.", "These runs were for 4 cuts of its faces together."]}}